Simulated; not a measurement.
{"title": "The residual resistivity of amorphous Ru30Si45N25", "composition, at.%": {"Ru": 30.0, "Si": 45.0, "N": 25.0}, "series": ["The residual resistivity of amorphous Ru–Si–N with Ru:Si about 2:3", "The residual resistivity of amorphous Ru–Si–N with about 25 at.% N"], "method": "The Kubo–Greenwood formula, summed by our own script on the levels and velocities of plane-wave PAW DFT in VASP 6.6.1, in r²SCAN, PBEsol and LDA, all on structures that PBEsol relaxed at 520 eV on 2×2×2 k-points. Each method has one self-consistent run on each cell, on 8 other inequivalent k-points, at 400 eV, with a Gaussian smearing of 0.1 eV and the PBE PAW datasets N, Si and Ru. The runs have no spin, and no moments were tried. A periodic cell conducts perfectly by itself, so each one's conductivity, as a mean over directions, was summed with an added scattering rate η of 0.1 to 0.5 eV (a Lorentzian's half width), and fitted to 1/(ρ + aη) + cη. The result is the cells' mean ρ, and the extrapolation is our own. The atoms are at rest, so it leaves out phonons, as well as grain boundaries, surfaces, spin–orbit coupling and localisation beyond the cell.", "structures found by": "Three glasses of 140 atoms in a cube were quenched on the learned potential PET-MAD-XS, which has no spin, with every mass set to 40 u. Each random packing was held at 4200 K for 4 ps, cooled to 1260 K at a fixed volume, in 20 ps, and then further at zero pressure. The learned potential PET-MAD relaxed its atoms, and PBEsol then relaxed those and its volume. That is a far faster quench than any real one, and a deposited film may be less dense, differently ordered, partly crystalline or of several phases.", "our tests": "We haven't tested the size of the glass's cell, or the speed of its quench.", "lab check": "This method missed its lab check on glasses. r²SCAN (or PBEsol, for one with moments) was off by a factor of 1.5 on average, where our limit for passing is 1.35, against the measured resistivities of 14 amorphous alloys of transition metals with Si, Al or N. It was too low for 12 of them, and sevenfold too low for the richest in Si. It also put two of Ti with Si in the wrong order, among three pairs that differ only in composition. All were of two elements, only one had N, and none had Cu, Ru, Rh, Ir, B, C, O or two transition metals.", "doubts": ["In our lab check, glasses with 65% of Si or more came out too low, by up to sevenfold.", "Some of these results are doubtful; see the notes after them."], "results": {"r²SCAN": {"the residual resistivity, in µΩ·cm": 781, "the same from each cell alone, µΩ·cm": [750, 719, 873], "the same from η of 0.2 to 0.6 eV, µΩ·cm": 739, "states at the Fermi level, per eV and atom": 0.25}, "PBEsol": {"the residual resistivity, in µΩ·cm": 692, "the same from each cell alone, µΩ·cm": [668, 633, 777], "the same from η of 0.2 to 0.6 eV, µΩ·cm": 653, "states at the Fermi level, per eV and atom": 0.28}, "LDA": {"the residual resistivity, in µΩ·cm": 684, "the same from each cell alone, µΩ·cm": [659, 626, 769], "the same from η of 0.2 to 0.6 eV, µΩ·cm": 645, "states at the Fermi level, per eV and atom": 0.28}}, "the methods' range, as % of their mean": 13, "each element's rough share of the states at the Fermi level within the atoms' spheres, in r²SCAN, %": {"Ru": 87, "Si": 8, "N": 5}, "the relaxed cells, in PBEsol": {"density, g/cm³": 6.03, "shortest and typical distance from an atom of the first element to the nearest of the second, Å": {"N–N": [2.41, 2.68], "N–Ru": [1.92, 2.4], "N–Si": [1.67, 1.74], "Ru–Ru": [2.43, 2.76], "Ru–Si": [2.2, 2.33], "Si–Si": [2.36, 2.58]}}, "the first cell": {"vectors, Å": [[12.193, 0.0, 0.0], [0.0, 12.193, 0.0], [0.0, 0.0, 12.193]], "atoms, Å": [["N", 10.93, 7.3, 2.32], ["N", 7.54, 1.59, 1.17], ["N", 3.94, 4.16, 6.32], ["N", 9.89, 3.18, 11.57], ["N", 11.23, 7.91, 11.58], ["N", 9.2, 9.77, 2.64], ["N", 8.31, 7.47, 3.74], ["N", 10.03, 0.2, 1.79], ["N", 3.41, 11.04, 0.56], ["N", 8.88, 8.56, 10.45], ["N", 0.27, 8.21, 6.94], ["N", 7.71, 6.95, 6.36], ["N", 11.48, 4.79, 3.6], ["N", 9.73, 8.53, 7.39], ["N", 0.71, 8.86, 0.87], ["N", 5.71, 4.93, 10.66], ["N", 1.8, 5.63, 11.13], ["N", 8.05, 5.05, 1.96], ["N", 11.21, 3.79, 6.2], ["N", 1.44, 3.66, 7.47], ["N", 2.0, 7.71, 9.29], ["N", 9.08, 0.64, 10.9], ["N", 0.51, 5.89, 1.25], ["N", 1.72, 3.12, 10.13], ["N", 2.84, 1.43, 8.25], ["N", 3.75, 8.63, 1.66], ["N", 9.66, 2.88, 2.73], ["N", 8.48, 7.6, 0.97], ["N", 3.53, 5.18, 8.91], ["N", 1.87, 10.4, 2.85], ["N", 10.49, 6.6, 5.63], ["N", 2.15, 6.23, 6.87], ["N", 0.22, 2.87, 1.72], ["N", 8.95, 4.83, 4.76], ["N", 11.64, 10.34, 3.31], ["Si", 7.91, 8.7, 11.91], ["Si", 8.82, 6.63, 5.1], ["Si", 2.02, 5.22, 0.62], ["Si", 5.05, 8.38, 8.17], ["Si", 6.5, 7.82, 3.8], ["Si", 5.16, 4.57, 8.99], ["Si", 1.03, 7.01, 8.02], ["Si", 7.57, 0.67, 11.84], ["Si", 12.03, 4.22, 7.68], ["Si", 2.91, 6.36, 10.07], ["Si", 7.27, 1.57, 6.01], ["Si", 6.35, 4.62, 2.15], ["Si", 7.7, 4.0, 5.87], ["Si", 5.15, 6.53, 11.44], ["Si", 2.03, 12.09, 9.02], ["Si", 3.42, 7.03, 5.97], ["Si", 2.77, 2.51, 11.47], ["Si", 6.5, 2.18, 9.43], ["Si", 7.36, 5.65, 10.18], ["Si", 3.85, 1.28, 6.76], ["Si", 10.05, 7.28, 10.52], ["Si", 11.92, 7.41, 0.87], ["Si", 0.63, 4.53, 10.43], ["Si", 4.88, 12.01, 0.58], ["Si", 10.9, 7.29, 7.2], ["Si", 0.77, 1.37, 0.9], ["Si", 10.7, 4.98, 5.09], ["Si", 10.31, 2.37, 6.99], ["Si", 4.16, 1.37, 2.78], ["Si", 8.66, 5.91, 0.62], ["Si", 5.82, 9.83, 10.75], ["Si", 2.98, 4.67, 3.25], ["Si", 2.76, 4.72, 7.43], ["Si", 3.74, 6.94, 2.03], ["Si", 0.43, 10.25, 1.85], ["Si", 4.14, 1.28, 9.5], ["Si", 8.05, 8.13, 7.62], ["Si", 1.34, 2.32, 8.56], ["Si", 9.17, 4.88, 8.57], ["Si", 0.8, 0.16, 6.21], ["Si", 1.67, 1.54, 3.8], ["Si", 3.54, 9.35, 0.13], ["Si", 4.8, 11.06, 6.39], ["Si", 8.83, 1.35, 2.42], ["Si", 1.09, 8.43, 5.35], ["Si", 10.47, 1.53, 11.49], ["Si", 11.94, 9.5, 11.68], ["Si", 9.4, 10.83, 1.16], ["Si", 7.44, 10.32, 2.71], ["Si", 10.18, 0.72, 4.87], ["Si", 7.53, 11.21, 9.2], ["Si", 8.42, 3.96, 3.26], ["Si", 8.01, 10.25, 5.55], ["Si", 10.52, 11.04, 8.88], ["Si", 9.34, 8.01, 2.46], ["Si", 9.41, 1.16, 9.18], ["Si", 5.38, 5.06, 5.73], ["Si", 1.92, 9.52, 9.49], ["Si", 0.12, 6.18, 2.99], ["Si", 10.32, 10.04, 6.68], ["Si", 11.38, 3.08, 3.14], ["Si", 2.52, 10.54, 6.98], ["Si", 2.94, 9.08, 3.14], ["Ru", 6.65, 9.97, 7.44], ["Ru", 4.04, 8.36, 10.31], ["Ru", 5.67, 2.56, 1.29], ["Ru", 6.34, 3.12, 4.18], ["Ru", 7.98, 0.17, 4.33], ["Ru", 3.47, 9.23, 5.36], ["Ru", 3.59, 2.75, 4.74], ["Ru", 8.93, 12.05, 7.17], ["Ru", 2.5, 2.97, 1.67], ["Ru", 11.77, 0.22, 3.01], ["Ru", 4.37, 5.01, 0.96], ["Ru", 11.48, 11.73, 0.38], ["Ru", 11.68, 3.66, 0.03], ["Ru", 6.0, 10.09, 4.48], ["Ru", 6.29, 0.33, 2.4], ["Ru", 0.47, 1.51, 10.79], ["Ru", 11.73, 0.83, 8.09], ["Ru", 0.29, 11.08, 10.19], ["Ru", 5.69, 7.5, 6.07], ["Ru", 8.2, 2.77, 7.87], ["Ru", 10.13, 10.64, 4.46], ["Ru", 5.79, 0.07, 10.56], ["Ru", 2.31, 0.01, 1.95], ["Ru", 5.51, 3.07, 7.13], ["Ru", 9.31, 10.66, 10.89], ["Ru", 11.97, 2.06, 5.21], ["Ru", 5.09, 2.98, 11.15], ["Ru", 10.74, 3.14, 9.55], ["Ru", 9.53, 5.02, 10.94], ["Ru", 0.78, 10.57, 4.7], ["Ru", 2.91, 12.11, 5.11], ["Ru", 0.32, 10.33, 7.58], ["Ru", 2.86, 0.12, 11.23], ["Ru", 5.08, 5.88, 3.63], ["Ru", 11.31, 5.87, 8.99], ["Ru", 7.03, 5.47, 7.65], ["Ru", 7.01, 10.73, 0.46], ["Ru", 6.88, 7.93, 9.74], ["Ru", 5.93, 0.48, 7.78], ["Ru", 2.26, 6.88, 3.95], ["Ru", 5.41, 0.65, 4.84], ["Ru", 4.14, 10.69, 8.79]]}, "notes_on_the_results": {"doubts": ["Above about 300 µΩ·cm, localisation and the functionals' too small gaps matter, so the true value may be far higher.", "Its Si atoms have on average 1.5 N within 2.2 Å. So fast a quench keeps much of the melt's chemical order, and a real film may have more such bonds, and another resistivity."]}, "run_times": ["melting and quenching, on the learned potential PET-MAD-XS, 3 runs (140 atoms): 1,412 to 1,820 s each on 4 vCPUs (AMD EPYC).", "relaxations with the learned potential PET-MAD, and not DFT, 3 runs (140 atoms): 45 to 53 s each on 4 vCPUs (AMD EPYC).", "PBEsol relaxation, in VASP, 6 runs (140 atoms): 219 to 2,001 s each on 32 vCPUs (AMD EPYC, Intel Xeon).", "r²SCAN single point with optical matrix elements, in VASP, 3 runs (140 atoms): 658 to 1,069 s each on 32 vCPUs (AMD EPYC).", "PBEsol single point with optical matrix elements, in VASP, 3 runs (140 atoms): 588 to 727 s each on 32 vCPUs (AMD EPYC, Intel Xeon).", "LDA single point with optical matrix elements, in VASP, 3 runs (140 atoms): 414 to 747 s each on 32 vCPUs (AMD EPYC)."]}